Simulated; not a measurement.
{"formula": "Sr8Ga16S31", "space_group": "P1", "property": "refractive index and optical absorption", "method": {"name": "r²SCAN by independent particles, moved to HSE06's gap, without excitons, local fields, phonons or spin–orbit coupling", "program": "dft", "known_error": "In our tests on 54 crystals with direct gaps over 1.2 eV, it missed the refractive index measured below the gap by 3% on average, while Abbe numbers were about a quarter too high, and absorption near the edge was often only half the measured."}, "notes": ["The onsets share the error of HSE06's gap. In our tests on 150 semiconductors to which it gave 1 to 4 eV, HSE06 missed the measured gap by 0.3 eV on average, and was up to about 1 eV too narrow in ionic ones.", "Coordinates of k are in the reciprocal axes of the conventional cell.", "The remaining notes are on the crystal's structure and ground state.", "The gap in r²SCAN is typically 20 to 30% too narrow, by our tests."], "caution": "Some of these results are doubtful; see the notes after them.", "values": {"refractive_index_at_long_wavelengths": 2.25, "electronic_permittivity": 5.06, "refractive_index_at_589_nm": 2.36, "refractive_index_at_589_nm_by_polarisation": {"perpendicular to the ab plane": 2.25, "at 8° from b": 2.36, "at 37° from a": 2.47}, "birefringence_at_long_wavelengths": 0.158, "birefringence_at_589_nm": 0.213, "abbe_number": 12, "onset_of_direct_absorption_at_1_per_μm_eV": 2.81, "onset_above_band_gap_eV": 0.01, "onset_of_direct_absorption_at_10_per_μm_eV": 2.84, "direct_absorption_at_589_nm_per_μm": 0, "efficiency_of_an_ideal_solar_cell_0.5_μm_thick_by_direct_absorption_percent": 5.2}, "structure": {"cell": {"a": 11.897, "b": 12, "c": 12.148, "alpha": 104.98, "beta": 104.66, "gamma": 118.68}, "sites": [["Sr", "1a", 0, 0, 0], ["Sr", "1a", 0.003, 0.5183, 0.004], ["Sr", "1a", 0.2488, 0.7563, 0.5011], ["Sr", "1a", 0.251, 0.2619, 0.4974], ["Sr", "1a", 0.4993, 0.5094, 0.0042], ["Sr", "1a", 0.5035, 0.0115, 0.0011], ["Sr", "1a", 0.7474, 0.7577, 0.5016], ["Sr", "1a", 0.753, 0.2612, 0.4988], ["Ga", "1a", 0.0064, 0.3553, 0.2463], ["Ga", "1a", 0.0153, 0.2482, 0.7537], ["Ga", "1a", 0.0953, 0.7467, 0.7522], ["Ga", "1a", 0.1568, 0.024, 0.7511], ["Ga", "1a", 0.2378, 0.4099, 0.2443], ["Ga", "1a", 0.2367, 0.5214, 0.753], ["Ga", "1a", 0.2666, 0.9186, 0.2524], ["Ga", "1a", 0.4838, 0.2754, 0.2472], ["Ga", "1a", 0.489, 0.7717, 0.2514], ["Ga", "1a", 0.5133, 0.2472, 0.7502], ["Ga", "1a", 0.5959, 0.7484, 0.7542], ["Ga", "1a", 0.6584, 0.0263, 0.7536], ["Ga", "1a", 0.7354, 0.5202, 0.7509], ["Ga", "1a", 0.7616, 0.9976, 0.2494], ["Ga", "1a", 0.764, 0.4918, 0.2497], ["Ga", "1a", 0.986, 0.8527, 0.253], ["S", "1a", 0.0426, 0.8015, 0.0879], ["S", "1a", 0.0419, 0.8018, 0.5879], ["S", "1a", 0.0446, 0.3019, 0.5911], ["S", "1a", 0.2065, 0.4667, 0.9179], ["S", "1a", 0.2089, 0.9684, 0.416], ["S", "1a", 0.2098, 0.9683, 0.9152], ["S", "1a", 0.2155, 0.4751, 0.4343], ["S", "1a", 0.276, 0.2345, 0.2414], ["S", "1a", 0.277, 0.7248, 0.7537], ["S", "1a", 0.287, 0.7383, 0.2531], ["S", "1a", 0.3107, 0.2264, 0.749], ["S", "1a", 0.4411, 0.5452, 0.7556], ["S", "1a", 0.4541, 0.5661, 0.2504], ["S", "1a", 0.4675, 0.0763, 0.2493], ["S", "1a", 0.474, 0.0444, 0.7504], ["S", "1a", 0.5445, 0.3031, 0.0858], ["S", "1a", 0.5445, 0.303, 0.5873], ["S", "1a", 0.5427, 0.8027, 0.0881], ["S", "1a", 0.5468, 0.807, 0.591], ["S", "1a", 0.704, 0.4642, 0.4119], ["S", "1a", 0.7084, 0.9672, 0.4136], ["S", "1a", 0.7055, 0.465, 0.9138], ["S", "1a", 0.7142, 0.9718, 0.9188], ["S", "1a", 0.7755, 0.7234, 0.7514], ["S", "1a", 0.7834, 0.6939, 0.2533], ["S", "1a", 0.794, 0.2013, 0.2466], ["S", "1a", 0.8165, 0.2317, 0.7589], ["S", "1a", 0.9393, 0.5434, 0.752], ["S", "1a", 0.9641, 0.0313, 0.2487], ["S", "1a", 0.9676, 0.5293, 0.2464], ["S", "1a", 0.9765, 0.0466, 0.7566]], "relaxed_in": "r²SCAN", "starting_structure": "a calculated one from the Materials Project"}, "ground_state": {"method": "r²SCAN", "program": "dft", "energy_above_hull_meV_per_atom": 26, "magnetic_order": "none"}, "notes_on_the_results": {"notes": ["Every transition is moved up by 0.52 eV, which makes the least direct gap 2.81 eV, as in HSE06. That is also its band gap, to within 0.02 eV.", "The transition across r²SCAN's least direct gap, at the zone-boundary point k = (0.5, 0, −0.5), is weak: its Kane energy 2|p|²/m is 0.76 eV, as a mean over polarisations. The first transition at that point whose mean Kane energy is 1 eV or more lies 1.92 eV higher. But absorption is strong just above that gap, so the transition across the least direct gap doesn't describe the edge.", "Some polarisation reaches 1 per μm at 2.81 eV, but from 3.13 to 3.40 eV none does, and only at 3.63 eV do they all. The first polarisation lies at 13° from a and the last at 44° from a, 31° apart. In between, the strongest absorption falls back to 0.01 per μm, at 3.18 eV.", "Up to 10 eV, the mean ε₂, smoothed by 0.1 eV, has peaks of 1.1 at 2.9 eV, 0.71 at 3.8 eV and 9.4 at 7.2 eV.", "Sunlight (AM1.5G) offers 3.1 mA/cm² above the band gap of 2.80 eV, of which a film 500 nm thick on a mirror, with no reflection at its front, absorbs 2.3. With only the radiative loss of a perfect absorber with that gap, a film's efficiency would be 5.2%.", "A weaker band lies below the main absorption, and the onset at 1 per μm may be either's."]}, "run_times": {"this_property": ["HSE06 single point with band energies (55 atoms, 8 k-points, bands at 4 k-points): 2.4 min on 32 vCPUs (AMD EPYC).", "r²SCAN single point with independent-particle optics (55 atoms, 3×3×3 k-mesh, 517 bands, k·p interpolation between the k-points): 7.3 min on 16 vCPUs (Intel Xeon).", "r²SCAN single point with independent-particle optics (55 atoms, 3×3×3 k-mesh, 1 k-point for the optics, 133 empty bands): 92 s on 16 vCPUs (AMD EPYC).", "Together these used 3.6 vCPU-hours."]}}